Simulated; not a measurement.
{"formula": "Mg3IrIn3Ge2", "space_group": "P-62m", "property": "electric field gradients and quadrupole couplings", "method": {"name": "r²SCAN", "program": "dft", "known_error": "These runs use's own PAW data, which differ from the ground state's."}, "notes": ["The gradients are for atoms at rest. Vzz is the tensor's principal value of largest size. A coupling is the size of eQVzz/h, for the isotope's tabulated quadrupole moment Q (Stone, IAEA, INDC(NDS)-0833, 2021).", "Spin–orbit coupling is left out, which can move the gradients at and beside Ir and In. In our tests it moved some heavy elements' by next to nothing, and Bi's in Bi₂Se₃ by over half."], "caution": "Some of these results are doubtful; see the notes after them.", "values": {"sites": {"Mg": {"Vzz_1e21_V_per_m2": -1.42, "asymmetry": 0.2, "isotope": "25Mg", "quadrupole_coupling_size_MHz": 6.84, "highest_NQR_line_MHz": 2.03}, "Ir": {"Vzz_1e21_V_per_m2": 17.3, "asymmetry": 0.0, "Vzz_axis": "along c", "isotope": "191Ir", "quadrupole_coupling_size_MHz": 341, "highest_NQR_line_MHz": 171}, "In": {"Vzz_1e21_V_per_m2": 8.05, "asymmetry": 0.73, "isotope": "115In", "quadrupole_coupling_size_MHz": 150, "highest_NQR_line_MHz": 23.9}, "Ge": {"Vzz_1e21_V_per_m2": 0.31, "asymmetry": 0.0, "isotope": "73Ge", "quadrupole_coupling_size_MHz": 1.49, "highest_NQR_line_MHz": 0.248}}}, "structure": {"cell": {"a": 7.302, "c": 3.981}, "sites": [["Mg", "3f", 0.3811, 0, 0], ["Ir", "1a", 0, 0, 0], ["In", "3g", 0.7436, 0, 0.5], ["Ge", "2d", "1/3", "2/3", 0.5]], "relaxed_in": "r²SCAN", "starting_structure": "a calculated one from the Alexandria database"}, "ground_state": {"method": "r²SCAN", "program": "dft", "energy_above_hull_meV_per_atom": 77, "magnetic_order": "none"}, "notes_on_the_results": {"notes": ["By Löwdin's projections in the DFT code, Ir's d orbitals hold 8.39 electrons, and dxy + dx²−y² − (dxz + dyz)/2 − dz² is +0.07, with z along the axis of Vzz. These counts move charge from anions to cations, so they compare only between sites with like neighbours, and to about 0.03 electron. A positive imbalance makes Vzz more positive, but uneven p orbitals, which aren't counted, often outweigh it.", "The gradient at Ir is less sure than the known error says.", "At Mg, In and Ge, a coarser mesh of k-points may change the gradient by up to a quarter, or by 0.04 × 10²¹ V/m² where it is small."]}, "run_times": {"this_property": ["r²SCAN single point with electric field gradients (9 atoms, 2,541 k-points): 92 s on 4 vCPUs (Intel Xeon).", "r²SCAN single point with electric field gradients on a coarser k-mesh as a check (9 atoms, 1,296 k-points): 70 s on 4 vCPUs (Intel Xeon).", "r²SCAN single point (9 atoms, 588 k-points): 37 s on 4 vCPUs (Intel Xeon).", "Together these used 13 vCPU-minutes."]}}